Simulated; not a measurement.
{"material": "amorphous Ca₀.₆Hf₀.₄O₁.₄ on monolayer MoTe₂", "family": "amorphous insulators on monolayer channels", "design": {"channel": "MoTe2", "host": "Ca", "guest": "Hf", "share": 0.4, "nitrogen": 0}, "what": "one periodic stack of amorphous Ca₀.₆Hf₀.₄O₁.₄ and monolayer MoTe₂, with two interfaces", "formula": "Ca36Hf24Mo12H8O88Te24", "method": "A stack is periodic, with one perfect trigonal prismatic sheet of 12 formula units between the two faces of a film of the insulator. The film was melted and quenched alone by the learned potential PET-MAD, with every mass set to 25 u, and four hydrogens on each face, which extra anions balance (two H₂O in an oxide). Restraints kept it within 21 Å, the anions apart, and each hydrogen on an anion near its face. That potential, with D3's dispersion, laid the sheet on the film and set the stack's height. Then r²SCAN+rVV10 relaxed its atoms for up to about eight steps at Γ, and r²SCAN at one other k-point lined up the sheet and the film's middle by the potentials at their atoms. The insulator's edges are medians over 6 cells of the glass alone, which PET-MAD quenched and r²SCAN relaxed. They are from PBE0 with 1/ε∞ of exact exchange, in one snapshot of PET-MAD's zero-point and 300 K vibrations. The sheet is cut from the 2H crystal, as r²SCAN+rVV10 relaxes that. Its edges are the free sheet's in HSE06, each moved as spin–orbit coupling moves r²SCAN's. The code is our DFT code, but for the crystal, the spin–orbit shifts and the glass's ε∞, which are VASP's.", "check_against_measurements": {"summary": "This method failed its check, against 20 barriers for holes by photoemission on MoS₂ and WS₂ of one or more layers. A change of insulator was 1.31 eV off (root mean square), where 0.5 was allowed and predicting no change gives 1.28. The values were 1.0 eV off, and the worst, one each of TiO₂ and ZnO, 2.5 eV. Three changes of channel on silica were 0.95 eV off, against 0.57. Six conduction edges by internal photoemission were from 0.4 eV too low to 1.4 eV too high. These figures are from before hydrogen was tethered to the anions in the melt. The channel's gap, which the barrier for electrons subtracts, is unchecked, as are the density, the permittivity and the bonds.", "properties": {}}, "caveats": ["The barriers rest on the dipoles of the film's faces, which the potential and the assumed amount of hydrogen set, and the standard errors leave that out. The potential feels no long-range field, and nothing keeps a film unpolarised. So a stack's barriers are for the film's middle, between faces whose own can differ by 2 eV. An insulator that is grown on a sheet may meet it quite differently, and its screening of the sheet's gap isn't included.", "A stack has a gap if r²SCAN gives it over 0.3 eV at its one k-point. The others are averaged in, and the mean is unsound if they are the majority.", "By our own rule, a cell is partly crystallised if its cations' strongest Bragg peak is over half a perfect crystal's. Glassy ones have 0.15 to 0.4 of it, and some lie between.", "The hybrid's gaps of these glasses can miss those of real films by about 2 eV either way. Silica's is 9.9 eV against a measured 8.9 (Afanas'ev and Stesmans, 2000).", "The quick quench leaves defects in some films, such as molecules of water, or silicon with under four anions."], "this_stack": {"electron_barrier_ev": 3.03, "hole_barrier_ev": 1.556, "r2scan_gap_at_one_k_point_ev": 1.32}, "mean_of_all_stacks": {"electron_barrier_ev": 2.956, "hole_barrier_ev": 1.628, "percent_with_a_gap": 100.0}, "partly_crystallised": false, "strongest_bragg_peak_of_the_cations": 0.256, "closest_pair_across_without_hydrogen": {"atoms": "Te–O", "angstrom": 2.88}, "hydrogens_on_no_anion": 0, "oxygens_with_two_or_more_hydrogens": 0, "quench_ps": 15.0, "structure_from_learned_potential": {"lattice_angstrom": [[12.271, 0.0, 0.0], [-6.135, 10.627, 0.0], [0.0, 0.0, 26.416]], "sites_fractional": [["Mo", 0.1563, 0.6525, 0.0752], ["Te", 0.8217, 0.32, 0.0071], ["Te", 0.82, 0.3184, 0.143], ["Mo", 0.3165, 0.9812, 0.0728], ["Te", 0.9889, 0.6547, 0.009], ["Te", 0.989, 0.6543, 0.143], ["Mo", 0.1554, 0.1535, 0.0741], ["Te", 0.8222, 0.8212, 0.0061], ["Te", 0.8206, 0.8201, 0.1425], ["Mo", 0.3217, 0.4873, 0.0737], ["Te", 0.989, 0.1546, 0.0065], ["Te", 0.989, 0.1537, 0.1425], ["Mo", 0.4871, 0.8199, 0.0736], ["Te", 0.1539, 0.4862, 0.006], ["Te", 0.1562, 0.4864, 0.1429], ["Mo", 0.4878, 0.3187, 0.0738], ["Te", 0.152, 0.9858, 0.0055], ["Te", 0.1552, 0.987, 0.1423], ["Mo", 0.6548, 0.6559, 0.0738], ["Te", 0.3219, 0.3199, 0.0058], ["Te", 0.3232, 0.3204, 0.1416], ["Mo", 0.8227, 0.9873, 0.0745], ["Te", 0.4875, 0.653, 0.0052], ["Te", 0.4877, 0.6542, 0.1417], ["Mo", 0.6555, 0.1522, 0.0744], ["Te", 0.3184, 0.8159, 0.0053], ["Te", 0.3219, 0.8204, 0.1422], ["Mo", 0.8215, 0.4859, 0.0757], ["Te", 0.4874, 0.15, 0.0057], ["Te", 0.4829, 0.1459, 0.139], ["Mo", 0.9879, 0.8219, 0.075], ["Te", 0.6558, 0.4868, 0.0076], ["Te", 0.6535, 0.4883, 0.1411], ["Mo", 0.9884, 0.3208, 0.0749], ["Te", 0.6567, 0.987, 0.0062], ["Te", 0.6543, 0.9852, 0.1418], ["Ca", 0.0835, 0.7794, 0.5466], ["O", 0.3226, 0.5118, 0.5058], ["Hf", 0.4352, 0.2882, 0.3895], ["O", 0.5763, 0.6324, 0.4265], ["O", 0.2818, 0.628, 0.6566], ["Ca", 0.1257, 0.3295, 0.5209], ["O", 0.5098, 0.8691, 0.8969], ["O", 0.5039, 0.6224, 0.2903], ["O", 0.0235, 0.8853, 0.2938], ["Hf", 0.0476, 0.0918, 0.7346], ["O", 0.3744, 0.9502, 0.8408], ["Ca", 0.3921, 0.363, 0.6733], ["O", 0.5763, 0.302, 0.2275], ["Ca", 0.3536, 0.0733, 0.672], ["O", 0.8033, 0.6611, 0.3855], ["O", 0.9421, 0.5021, 0.898], ["O", 0.412, 0.2307, 0.614], ["Ca", 0.7342, 0.6859, 0.5767], ["Hf", 0.1892, 0.4299, 0.664], ["Hf", 0.3862, 0.5096, 0.4329], ["Ca", 0.6292, 0.3613, 0.6007], ["O", 0.1963, 0.1939, 0.5544], ["Hf", 0.6842, 0.8634, 0.7898], ["O", 0.762, 0.7954, 0.8358], ["Hf", 0.1143, 0.2328, 0.3845], ["Ca", 0.6028, 0.1255, 0.3719], ["O", 0.7301, 0.5066, 0.7838], ["Hf", 0.2814, 0.0904, 0.559], ["O", 0.0447, 0.2291, 0.7707], ["O", 0.231, 0.6028, 0.7988], ["Ca", 0.8951, 0.2281, 0.3051], ["O", 0.8687, 0.4843, 0.4198], ["Ca", 0.9872, 0.4912, 0.6212], ["O", 0.9735, 0.6113, 0.3385], ["O", 0.4437, 0.455, 0.3612], ["O", 0.2935, 0.9971, 0.2609], ["O", 0.7792, 0.3969, 0.529], ["O", 0.5058, 0.9096, 0.3754], ["O", 0.674, 0.2782, 0.8363], ["Ca", 0.4208, 0.6585, 0.5906], ["O", 0.9663, 0.3503, 0.4852], ["O", 0.8173, 0.7059, 0.653], ["Ca", 0.8964, 0.9105, 0.3589], ["O", 0.1122, 0.7822, 0.8111], ["Hf", 0.3754, 0.7783, 0.8386], ["O", 0.8269, 0.9873, 0.428], ["O", 0.2537, 0.6817, 0.8929], ["O", 0.4306, 0.095, 0.7518], ["O", 0.6067, 0.4298, 0.6882], ["O", 0.879, 0.109, 0.5264], ["O", 0.0744, 0.5855, 0.5439], ["O", 0.1095, 0.6362, 0.4375], ["Ca", 0.3973, 0.3891, 0.5452], ["Hf", 0.9945, 0.7118, 0.4072], ["O", 0.8014, 0.0484, 0.631], ["O", 0.7302, 0.5443, 0.8821], ["O", 0.6747, 0.5206, 0.3057], ["O", 0.1379, 0.0209, 0.7752], ["Hf", 0.9403, 0.5038, 0.4903], ["O", 0.5888, 0.8775, 0.5069], ["O", 0.0727, 0.4202, 0.2952], ["O", 0.4924, 0.0021, 0.6656], ["Hf", 0.4741, 0.9525, 0.5219], ["Hf", 0.6802, 0.1113, 0.6469], ["Ca", 0.4845, 0.4148, 0.2689], ["O", 0.7012, 0.1553, 0.7225], ["O", 0.2122, 0.9551, 0.6103], ["Ca", 0.7612, 0.8681, 0.6753], ["Hf", 0.02, 0.8159, 0.6734], ["O", 0.2397, 0.1688, 0.3802], ["O", 0.0473, 0.7011, 0.6301], ["O", 0.7633, 0.291, 0.6288], ["Hf", 0.5349, 0.9956, 0.7446], ["O", 0.6299, 0.7851, 0.6036], ["Ca", 0.5679, 0.0715, 0.8724], ["O", 0.9329, 0.7069, 0.7342], ["Ca", 0.1884, 0.0961, 0.2974], ["Hf", 0.8683, 0.1587, 0.4499], ["Hf", 0.7803, 0.4746, 0.3514], ["Hf", 0.6214, 0.6271, 0.3482], ["Ca", 0.2454, 0.9982, 0.4295], ["O", 0.1532, 0.2274, 0.6796], ["O", 0.0627, 0.1843, 0.4543], ["O", 0.3021, 0.7141, 0.319], ["O", 0.4025, 0.3573, 0.457], ["Ca", 0.1513, 0.7899, 0.2945], ["Ca", 0.9841, 0.9798, 0.4834], ["O", 0.1644, 0.9684, 0.5079], ["Hf", 0.2525, 0.9328, 0.7832], ["Hf", 0.7291, 0.9442, 0.5588], ["O", 0.8633, 0.9614, 0.7541], ["Ca", 0.7041, 0.56, 0.4615], ["O", 0.6593, 0.6892, 0.7417], ["Hf", 0.1143, 0.5317, 0.8596], ["O", 0.4469, 0.2272, 0.3156], ["Ca", 0.2789, 0.8056, 0.6423], ["O", 0.9485, 0.2549, 0.3849], ["O", 0.3117, 0.4608, 0.7221], ["O", 0.3685, 0.6662, 0.4221], ["O", 0.9958, 0.9682, 0.6694], ["O", 0.5679, 0.0523, 0.2864], ["Ca", 0.4078, 0.6719, 0.7309], ["O", 0.7736, 0.3183, 0.3273], ["Ca", 0.6075, 0.595, 0.8286], ["Ca", 0.5657, 0.3022, 0.767], ["O", 0.4535, 0.1461, 0.4166], ["O", 0.4435, 0.1047, 0.5283], ["Ca", 0.2553, 0.6604, 0.496], ["Ca", 0.2342, 0.3852, 0.7994], ["Hf", 0.7387, 0.598, 0.7158], ["Ca", 0.5272, 0.8301, 0.2999], ["O", 0.6275, 0.9904, 0.8091], ["Ca", 0.8359, 0.2528, 0.5551], ["O", 0.9243, 0.67, 0.4862], ["Hf", 0.4697, 0.1246, 0.2634], ["O", 0.0468, 0.4511, 0.6977], ["O", 0.848, 0.8783, 0.5473], ["O", 0.3607, 0.8342, 0.7591], ["O", 0.6277, 0.3932, 0.4041], ["Ca", 0.0278, 0.1325, 0.6106], ["O", 0.9558, 0.4667, 0.8035], ["Ca", 0.6071, 0.2569, 0.4753], ["O", 0.056, 0.3427, 0.6029], ["O", 0.6985, 0.1459, 0.4514], ["Ca", 0.9488, 0.8302, 0.8053], ["O", 0.3544, 0.8736, 0.4636], ["O", 0.3388, 0.4563, 0.6158], ["O", 0.4374, 0.3791, 0.8092], ["Hf", 0.3276, 0.7896, 0.39], ["Ca", 0.2982, 0.5179, 0.3113], ["Ca", 0.0397, 0.4719, 0.3804], ["O", 0.2164, 0.4221, 0.3902], ["O", 0.5988, 0.8761, 0.7203], ["Ca", 0.0909, 0.6316, 0.7488], ["O", 0.6363, 0.0609, 0.5704], ["Ca", 0.9113, 0.2951, 0.751], ["O", 0.1907, 0.836, 0.3755], ["O", 0.36, 0.8086, 0.5644], ["O", 0.0215, 0.8858, 0.4156], ["O", 0.0175, 0.1224, 0.3256], ["O", 0.6079, 0.4955, 0.5464], ["Hf", 0.8039, 0.4525, 0.8401], ["O", 0.6852, 0.8126, 0.3438], ["O", 0.2659, 0.3185, 0.2748], ["O", 0.5006, 0.7204, 0.8117], ["Ca", 0.6171, 0.8419, 0.4243], ["O", 0.1922, 0.874, 0.7084], ["O", 0.1426, 0.3985, 0.8704], ["H", 0.6585, 0.3498, 0.2428], ["H", 0.9725, 0.8601, 0.2638], ["H", 0.0522, 0.4733, 0.2755], ["H", 0.2009, 0.3078, 0.2516], ["H", 0.7365, 0.5547, 0.9183], ["H", 0.4193, 0.3292, 0.8394], ["H", 0.9455, 0.5486, 0.9281], ["H", 0.4726, 0.8254, 0.9278]]}, "structure_after_r2scan": {"lattice_angstrom": [[12.271, 0.0, 0.0], [-6.135, 10.627, 0.0], [0.0, 0.0, 26.416]], "sites_fractional": [["Mo", 0.1356, 0.6632, 0.0754], ["Te", 0.7848, 0.329, 0.0067], ["Te", 0.7883, 0.3305, 0.1479], ["Mo", 0.2688, 0.9784, 0.0756], ["Te", 0.9519, 0.663, 0.0146], ["Te", 0.955, 0.6642, 0.1393], ["Mo", 0.1349, 0.1627, 0.076], ["Te", 0.7846, 0.8302, 0.0055], ["Te", 0.7849, 0.8284, 0.1474], ["Mo", 0.2735, 0.4827, 0.0755], ["Te", 0.9533, 0.1624, 0.0137], ["Te", 0.9543, 0.1632, 0.1392], ["Mo", 0.4519, 0.8449, 0.0757], ["Te", 0.1202, 0.495, 0.005], ["Te", 0.1211, 0.497, 0.1463], ["Mo", 0.4521, 0.341, 0.0765], ["Te", 0.1182, 0.9954, 0.0049], ["Te", 0.1191, 0.9956, 0.1471], ["Mo", 0.6312, 0.6643, 0.0762], ["Te", 0.2875, 0.3291, 0.005], ["Te", 0.2871, 0.3303, 0.1462], ["Mo", 0.7727, 0.9826, 0.077], ["Te", 0.4521, 0.6641, 0.0125], ["Te", 0.4512, 0.6643, 0.1391], ["Mo", 0.6332, 0.1635, 0.0781], ["Te", 0.2856, 0.8294, 0.0037], ["Te", 0.2849, 0.8284, 0.1467], ["Mo", 0.7715, 0.4816, 0.0775], ["Te", 0.4525, 0.1606, 0.0134], ["Te", 0.4468, 0.1555, 0.1381], ["Mo", 0.952, 0.8448, 0.0763], ["Te", 0.6184, 0.4958, 0.0068], ["Te", 0.6182, 0.4978, 0.1466], ["Mo", 0.9536, 0.3434, 0.0763], ["Te", 0.6227, 0.0013, 0.0071], ["Te", 0.6187, 0.9951, 0.1477], ["Ca", 0.0927, 0.7717, 0.5463], ["O", 0.3218, 0.4998, 0.5041], ["Hf", 0.4363, 0.2818, 0.3863], ["O", 0.5796, 0.6227, 0.4253], ["O", 0.2977, 0.6302, 0.6589], ["Ca", 0.1198, 0.3205, 0.5201], ["O", 0.5268, 0.875, 0.8987], ["O", 0.5059, 0.6133, 0.288], ["O", 0.0271, 0.877, 0.2935], ["Hf", 0.0648, 0.094, 0.7359], ["O", 0.3909, 0.9544, 0.8426], ["Ca", 0.4087, 0.3662, 0.6755], ["O", 0.5834, 0.2975, 0.2257], ["Ca", 0.3659, 0.072, 0.6726], ["O", 0.8065, 0.6561, 0.382], ["O", 0.9629, 0.5186, 0.8996], ["O", 0.4202, 0.2279, 0.6141], ["Ca", 0.7399, 0.6839, 0.5777], ["Hf", 0.2056, 0.4319, 0.6658], ["Hf", 0.3889, 0.5003, 0.4322], ["Ca", 0.6366, 0.3644, 0.6001], ["O", 0.2014, 0.1902, 0.5545], ["Hf", 0.702, 0.8656, 0.7911], ["O", 0.7784, 0.7953, 0.8372], ["Hf", 0.1141, 0.2245, 0.3827], ["Ca", 0.6059, 0.116, 0.3714], ["O", 0.7498, 0.5117, 0.7844], ["Hf", 0.2835, 0.0853, 0.5601], ["O", 0.061, 0.23, 0.7733], ["O", 0.2483, 0.6085, 0.8], ["Ca", 0.8968, 0.2208, 0.3028], ["O", 0.8748, 0.4866, 0.4163], ["Ca", 0.9966, 0.4782, 0.6196], ["O", 0.9785, 0.6062, 0.3346], ["O", 0.4444, 0.4483, 0.3591], ["O", 0.2946, 0.9917, 0.2551], ["O", 0.7727, 0.398, 0.5206], ["O", 0.5078, 0.9012, 0.3751], ["O", 0.6936, 0.2837, 0.8374], ["Ca", 0.432, 0.6589, 0.591], ["O", 0.9643, 0.3445, 0.4816], ["O", 0.8344, 0.7118, 0.6526], ["Ca", 0.897, 0.9022, 0.3576], ["O", 0.1292, 0.7849, 0.8119], ["Hf", 0.3938, 0.783, 0.8396], ["O", 0.825, 0.9774, 0.4267], ["O", 0.273, 0.6887, 0.8948], ["O", 0.4483, 0.0975, 0.7521], ["O", 0.6269, 0.434, 0.6881], ["O", 0.8806, 0.1076, 0.5257], ["O", 0.0751, 0.5758, 0.5415], ["O", 0.1168, 0.6304, 0.434], ["Ca", 0.3997, 0.3854, 0.5459], ["Hf", 0.9991, 0.7074, 0.4043], ["O", 0.8116, 0.0461, 0.6302], ["O", 0.7444, 0.5451, 0.8852], ["O", 0.6753, 0.512, 0.3024], ["O", 0.1576, 0.0245, 0.7754], ["Hf", 0.9426, 0.5002, 0.4872], ["O", 0.5894, 0.8678, 0.5073], ["O", 0.0762, 0.4114, 0.2936], ["O", 0.5072, 0.0027, 0.666], ["Hf", 0.4754, 0.9444, 0.5208], ["Hf", 0.6951, 0.1134, 0.645], ["Ca", 0.4819, 0.4101, 0.268], ["O", 0.7181, 0.1611, 0.7206], ["O", 0.2127, 0.9515, 0.6128], ["Ca", 0.7767, 0.8702, 0.6761], ["Hf", 0.0385, 0.8197, 0.6712], ["O", 0.241, 0.1629, 0.3798], ["O", 0.0616, 0.6964, 0.6309], ["O", 0.774, 0.2895, 0.6213], ["Hf", 0.5539, 0.9986, 0.7435], ["O", 0.6395, 0.7856, 0.6055], ["Ca", 0.5864, 0.0765, 0.8713], ["O", 0.9509, 0.7105, 0.7333], ["Ca", 0.1913, 0.0885, 0.2968], ["Hf", 0.8696, 0.1487, 0.4481], ["Hf", 0.7846, 0.4703, 0.3481], ["Hf", 0.6249, 0.6195, 0.347], ["Ca", 0.2487, 0.9911, 0.4296], ["O", 0.1684, 0.2316, 0.6813], ["O", 0.0613, 0.1754, 0.4526], ["O", 0.3046, 0.7072, 0.3178], ["O", 0.4129, 0.3505, 0.4558], ["Ca", 0.1557, 0.7826, 0.293], ["Ca", 0.988, 0.9715, 0.4824], ["O", 0.168, 0.9623, 0.509], ["Hf", 0.2709, 0.9352, 0.7837], ["Hf", 0.7336, 0.9398, 0.5584], ["O", 0.8808, 0.9631, 0.7561], ["Ca", 0.7088, 0.5521, 0.4609], ["O", 0.6785, 0.6931, 0.7427], ["Hf", 0.1318, 0.5409, 0.8607], ["O", 0.4405, 0.22, 0.3115], ["Ca", 0.2908, 0.8031, 0.6426], ["O", 0.9467, 0.2444, 0.3829], ["O", 0.3291, 0.4634, 0.7247], ["O", 0.3746, 0.6585, 0.4207], ["O", 0.0113, 0.9722, 0.6709], ["O", 0.565, 0.0448, 0.2855], ["Ca", 0.4237, 0.6738, 0.7325], ["O", 0.7785, 0.3131, 0.3255], ["Ca", 0.623, 0.5955, 0.8287], ["Ca", 0.5866, 0.3051, 0.7664], ["O", 0.4548, 0.1379, 0.4121], ["O", 0.443, 0.0962, 0.5272], ["Ca", 0.2581, 0.6504, 0.4946], ["Ca", 0.2493, 0.3882, 0.8017], ["Hf", 0.7584, 0.6032, 0.7156], ["Ca", 0.5288, 0.8225, 0.2998], ["O", 0.6449, 0.9939, 0.8094], ["Ca", 0.8019, 0.236, 0.5412], ["O", 0.9349, 0.6697, 0.4836], ["Hf", 0.4703, 0.1196, 0.2608], ["O", 0.0595, 0.4491, 0.6991], ["O", 0.8469, 0.8706, 0.5438], ["O", 0.3799, 0.8393, 0.7609], ["O", 0.6304, 0.3872, 0.4001], ["Ca", 0.0388, 0.1381, 0.6129], ["O", 0.9729, 0.4716, 0.8055], ["Ca", 0.5941, 0.2505, 0.4727], ["O", 0.0821, 0.3485, 0.6047], ["O", 0.6999, 0.1422, 0.4559], ["Ca", 0.9657, 0.8326, 0.8047], ["O", 0.3558, 0.8656, 0.4625], ["O", 0.3586, 0.4611, 0.6183], ["O", 0.4569, 0.3799, 0.8086], ["Hf", 0.3283, 0.7801, 0.3892], ["Ca", 0.3009, 0.5116, 0.312], ["Ca", 0.0392, 0.4622, 0.3787], ["O", 0.2174, 0.4127, 0.3901], ["O", 0.6159, 0.8771, 0.7218], ["Ca", 0.1044, 0.6336, 0.748], ["O", 0.6344, 0.0498, 0.571], ["Ca", 0.9271, 0.2966, 0.7541], ["O", 0.1947, 0.8308, 0.3737], ["O", 0.3594, 0.8016, 0.5633], ["O", 0.0254, 0.8812, 0.4138], ["O", 0.0188, 0.1144, 0.3234], ["O", 0.611, 0.4958, 0.547], ["Hf", 0.8214, 0.4588, 0.8416], ["O", 0.6851, 0.8034, 0.3425], ["O", 0.2632, 0.3109, 0.2754], ["O", 0.518, 0.7232, 0.8135], ["Ca", 0.6155, 0.8292, 0.4245], ["O", 0.2078, 0.873, 0.7091], ["O", 0.1575, 0.4062, 0.8724], ["H", 0.6563, 0.3488, 0.2469], ["H", 0.9723, 0.8456, 0.2645], ["H", 0.0582, 0.4681, 0.2749], ["H", 0.1884, 0.2977, 0.2581], ["H", 0.7813, 0.5981, 0.9142], ["H", 0.4358, 0.3257, 0.8378], ["H", 0.9629, 0.5639, 0.9295], ["H", 0.4803, 0.827, 0.9278]]}, "definitions": "The barrier for holes is the channel's valence edge less the insulator's, and that for electrons is the insulator's conduction edge less the channel's. By our own rule, the glass's valence edge passes over one filled level for every 20 anions, which in oxides usually puts it 0.2 to 0.7 eV under the highest, and with nitrogen can put it further. Its conduction edge passes over up to as many empty levels that are spread over fewer than ten atoms.", "run_times": ["r²SCAN and HSE06 on the channel in our DFT code, 2 runs (3 to 12 atoms): 17 to 235 s each on 16 vCPUs (AMD EPYC, Intel Xeon).", "melt, quench and vibrations of the glass with PET-MAD, 6 runs (108 atoms): 1,564 to 2,542 s each on 4 vCPUs (AMD EPYC).", "r²SCAN relaxation of the glass in our DFT code, 6 runs (108 atoms): 190 to 633 s each on 16 vCPUs (AMD EPYC, Intel Xeon).", "levels of the glass in our DFT code, once with HSE06 and twice with dielectric-dependent PBE0, 6 runs (108 atoms): 453 to 905 s each on 16 vCPUs (AMD EPYC, Intel Xeon).", "melt and quench of the film with PET-MAD, 16 runs (156 atoms): 2,237 to 2,769 s each on 4 vCPUs (AMD EPYC).", "relaxation of the sheet on the film with PET-MAD and D3, 16 runs (192 atoms): 594 to 1,136 s each on 4 vCPUs (AMD EPYC).", "r²SCAN+rVV10 relaxation of the stack in our DFT code, 16 runs (192 atoms): 153 to 518 s each on 16 vCPUs (AMD EPYC, Intel Xeon)."]}